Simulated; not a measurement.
{"formula": "HfOSe", "space_group": "P2_13", "property": "electric field gradients and quadrupole couplings", "method": {"name": "r²SCAN", "program": "dft", "known_error": "In our tests on 74 crystals, 83 quadrupole couplings of various elements lay typically 10% from the measured ones, and within 25% four times in five, though small ones can be far off."}, "notes": ["The gradients are for atoms at rest. Vzz is the tensor's principal value of largest size. A coupling is the size of eQVzz/h, for the isotope's tabulated quadrupole moment Q (Stone, IAEA, INDC(NDS)-0833, 2021).", "Spin–orbit coupling is left out, which can move the gradients at and beside Hf. In our tests it moved some heavy elements' by next to nothing, and Bi's in Bi₂Se₃ by over half.", "The remaining notes are on the crystal's structure and ground state.", "The gap in r²SCAN is typically 20 to 30% too narrow, by our tests.", "With spin–orbit coupling a gap in r²SCAN is usually too narrow, so it needn't be nearer the real one than the gap without."], "values": {"sites": {"Hf": {"Vzz_1e21_V_per_m2": 12.5, "asymmetry": 0.0, "isotope": "177Hf", "quadrupole_coupling_size_MHz": 1022, "highest_NQR_line_MHz": 219}, "O": {"Vzz_1e21_V_per_m2": -3.23, "asymmetry": 0.0, "Vzz_axis": "along ⟨111⟩", "isotope": "17O", "quadrupole_coupling_size_MHz": 2.0, "highest_NQR_line_MHz": 0.6}, "Se": {"Vzz_1e21_V_per_m2": -4.77, "asymmetry": 0.0}}}, "structure": {"cell": {"a": 5.806}, "sites": [["Hf", "4a", 0.3269, 0.3269, 0.3269], ["O", "4a", 0.9002, 0.9002, 0.9002], ["Se", "4a", 0.5902, 0.5902, 0.5902]], "relaxed_in": "r²SCAN", "starting_structure": "a calculated one from the Alexandria database"}, "ground_state": {"method": "r²SCAN", "program": "dft", "energy_above_hull_meV_per_atom": 65, "magnetic_order": "none"}, "notes_on_the_results": {"notes": ["Among the atoms of O, Vzz lies along 4 different directions.", "By Löwdin's projections, O's p orbital along the axis of Vzz holds 1.71 electrons, and the two across it 1.63 each on average. These counts move charge from anions to cations, so they compare only between sites with like neighbours, and to about 0.03 electron. In our tests an imbalance of under 0.2 electron followed the gradient poorly."]}, "run_times": {"this_property": ["r²SCAN single point with electric field gradients (12 atoms, 250 k-points): 18 s on 4 vCPUs (AMD EPYC).", "r²SCAN single point (12 atoms, 250 k-points): 23 s on 4 vCPUs (AMD EPYC).", "Together these used 2.7 vCPU-minutes."]}}